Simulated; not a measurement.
{"formula": "MgF2", "space_group": "P4_2/mnm", "property": "an error bar on a formation energy", "method": {"name": "BEEF-vdW's ensemble, starting from the crystal as relaxed in r²SCAN", "program": "VASP 6.6.1", "settings": {"compare": "elements"}, "run_in": "BEEF-vdW", "as_run": ["Energies in BEEF-vdW, by VASP. Each spread is one standard deviation over its ensemble of functionals, with the structures and densities held.", "The crystal was relaxed again in BEEF-vdW, and its volume grew by 7.4%."], "by_quantity": ["formation energy: BEEF-vdW, with its ensemble's spread"], "in_general": "The crystal, its elements and competing phases are relaxed in BEEF-vdW, a trained functional with an ensemble of variants (Wellendorff et al., 2012). Of our 124 nonmagnetic compounds, 65% had a measured enthalpy within one spread. BEEF-vdW's formation enthalpies were 0.18 eV per atom too shallow for insulators, 0.12 for carbides, nitrides and borides, and about right for intermetallics. The spread misses errors that all variants share, as in NiO. VASP gives the energies, their parts, forces and stresses, and ASE makes the ensemble's members from the parts. Our own scripts step the structures to their minima, take differences between phases, and work out the members' spread and shares."}, "notes": ["Energies in BEEF-vdW, by VASP. Each spread is one standard deviation over its ensemble of functionals, with the structures and densities held.", "It wasn't set against any competing phase."], "structure": {"cell": {"a": 4.622, "c": 3.047}, "sites": [["Mg", "2a", 0, 0, 0], ["F", "4f", 0.3029, 0.3029, 0]], "relaxed_in": "r²SCAN", "starting_structure": "a measured one from the Crystallography Open Database"}, "values": {"formation_energy_in_BEEF-vdW_in_eV_per_atom": -3.684, "spread_of_the_formation_energy_over_BEEF-vdW's_ensemble_in_eV_per_atom": 0.292}, "notes_on_the_results": {"notes": ["The crystal was relaxed again in BEEF-vdW, and its volume grew by 7.4%.", "Formation energy: −3.684 eV per atom, with a spread of 0.292, from hcp Mg (space group P6_3/mmc) and F₂ molecules."], "on_the_method": {"uncertainty_of_the_calculation": {"formation energy": "0.29 eV per atom"}}}, "run_times": {"this_calculation": ["VASP, BEEF-vdW single point, 2 runs (6 atoms): 12 s (72 k-points, light settings) and 20 s (300 k-points) on 16 vCPUs (AMD EPYC).", "The learned potential PET-OMat, finite-difference Hessian to precondition DFT's relaxation (6 atoms): 10 s on 4 vCPUs (AMD EPYC).", "VASP, BEEF-vdW relaxation (6 atoms, 72 k-points, 4 steps): 59 s on 16 vCPUs (AMD EPYC).", "VASP, BEEF-vdW single point with its error ensemble, 3 runs: from 19 s (6 atoms, 300 k-points) to 3.0 min (2 atoms, 1 k-point) on 16 vCPUs, summing to 3.7 min.", "Together these used 84 vCPU-minutes."]}}